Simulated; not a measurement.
{"formula": "RaAl4", "space_group": "I4/mmm", "property": "relaxed structure and formation energy", "method": {"name": "r²SCAN", "program": "dft", "known_error": "On alloys and other crystals with few anions or none in our tests, it missed measured formation enthalpies by 0.05 eV per atom and volumes by 1.5% on average."}, "notes": ["A learned potential took the relaxation's first steps, and DFT finished it. No distortion of lower symmetry was looked for, except any that an order of spins or orbitals brings, so the crystal may be unstable against one.", "The values with spin–orbit coupling rest on a further run, with no atom moved. All the others leave it out.", "The hull is built from a list of measured and predicted phases of these elements, in the same method. Most of those were relaxed by a learned potential and then loosely by DFT, which in a few left the potential's cell as it was.", "The states at the Fermi level are averaged over about 0.1 eV.", "A label such as Al1 counts that element's sites, in the structure's order.", "The formation energy is relative to bcc Ra and fcc Al.", "Our list of phases has no other structure of this formula, so none was compared.", "Nearly all the compounds of Ra from which the hull is built are copies of like elements' compounds, so a missing competing phase is likelier than usual.", "Radium has no stable isotope, so this crystal is radioactive."], "values": {"formation_energy_eV_per_atom": -0.186, "energy_above_hull_meV_per_atom": 0, "cohesive_energy_eV_per_atom": 3.35, "band_gap_eV": 0.0, "states_at_fermi_level_per_eV_per_atom": 0.23, "unenhanced_sommerfeld_coefficient_mJ_per_K2_per_mol_of_atoms": 0.53, "density_g_per_cm3": 4.49, "volume_Å3_per_atom": 24.68, "magnetic_order": "none", "formation_energy_with_spin_orbit_eV_per_atom": -0.19, "band_gap_with_spin_orbit_eV": 0.0, "states_at_fermi_level_with_spin_orbit_per_eV_per_atom": 0.23, "dimensions_of_bonding": 3, "is_polar": false, "nearest_neighbours_Å": {"Al–Al": 2.75, "Ra–Al": 3.57}, "neighbours": {"Ra": "16 Al (8 at 3.57 and 8 at 3.68 Å)", "Al1": "8 Al (4 at 2.75 and 4 at 3.28 Å) and 4 Ra at 3.68 Å [distorted cuboctahedron]", "Al2": "5 Al (4 at 2.75 and 1 at 2.78 Å) and 4 Ra at 3.57 Å"}, "lowest_mixture_of_other_formulas": [{"formula": "RaAl2", "space_group": "P4/nmm", "share_of_atoms": 0.6, "formation_energy_eV_per_atom": -0.175, "structure_is_by_analogy": true}, {"formula": "Al", "share_of_atoms": 0.4}], "energy_above_that_mixture_meV_per_atom": -81}, "structure": {"cell": {"a": 4.644, "c": 11.445}, "sites": [["Ra", "2a", 0, 0, 0], ["Al", "4d", 0, 0.5, 0.25], ["Al", "4e", 0, 0, 0.3785]], "relaxed_in": "r²SCAN", "before_relaxation": {"source": "a guess, made by putting other elements into another crystal's structure, with its cell estimated from like compounds, by learned potentials and a fit to DFT's volumes", "space_group": "I4/mmm", "cell": {"a": 4.642, "c": 11.49}, "sites": [["Ra", "2a", 0, 0, 0], ["Al", "4d", 0, 0.5, 0.25], ["Al", "4e", 0, 0, 0.3764]]}}, "notes_on_the_results": {"notes": ["The relaxed crystal is itself among the listed phases, one built by analogy with a form of SrAl₄.", "No moments survive from a start with parallel spins.", "Its electrons could fill whole bands, but these overlap the next by at least 0.82 eV."]}, "run_times": {"relaxation_and_ground_state": ["The learned potential PET-MAD, first guess at the structure, which DFT may not use (5 atoms): 12 s on 4 vCPUs (Intel Xeon).", "r²SCAN single point, 4 runs (5 atoms): from 4 s (243 k-points, light settings) to 11 s (864 k-points) on 4 vCPUs (Intel Xeon), summing to 33 s.", "r²SCAN relaxation (5 atoms, 288 k-points, 5 steps): 19 s on 4 vCPUs (Intel Xeon).", "r²SCAN single point with band energies, 3 runs (5 atoms, 400 k-points): from 5 s (bands at 8 k-points) to 12 s (bands at 153 k-points) on 4 vCPUs (Intel Xeon), summing to 23 s.", "r²SCAN single point with band energies (5 atoms, 400 k-points, bands at 548 k-points): 10 s on 16 vCPUs (Intel Xeon).", "r²SCAN single point with density of states (5 atoms, 147 k-points, 1,176-point k-mesh for the density of states): 6 s on 4 vCPUs (Intel Xeon).", "r²SCAN+SOC single point with density of states (5 atoms, 147 k-points, 1,176-point k-mesh for the density of states): 15 s on 16 vCPUs (Intel Xeon).", "Together these used 13 vCPU-minutes."]}}